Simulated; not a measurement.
{"formula": "YPTe", "space_group": "Pnma", "property": "spin–orbit splittings at the band edges", "method": {"name": "r²SCAN with spin–orbit coupling", "program": "dft", "known_error": "In our tests on 11 semiconductors with no atom heavier than tellurium, r²SCAN's split-off energies were typically 5% under the measured ones (in Carrier and Wei, arXiv:cond-mat/0403409), while its gaps are usually too narrow, and its spin splittings have had only one test against measurement (Sakano et al., arXiv:1205.3005)."}, "notes": ["The bands, and so the gap, were made self-consistent with spin–orbit coupling, with no atom moved.", "The crystal has an inversion, which with time reversal keeps every level twofold, so no band's spins are split.", "Coordinates of k are in the reciprocal axes of the conventional cell."], "caution": "Some of these results are doubtful; see the notes after them.", "structure": {"cell": {"a": 5.775, "b": 5.69, "c": 18.205}, "sites": [["Y", "4c", 0.0149, 0.25, 0.1196], ["Y", "4c", 0.4864, 0.25, 0.8686], ["P", "8d", 0.1912, 0.0487, 0.5035], ["Te", "4c", 0.0139, 0.25, 0.3113], ["Te", "4c", 0.4884, 0.25, 0.6829]], "relaxed_in": "r²SCAN", "starting_structure": "a guess, made by putting other elements into another crystal's structure, and relaxing or resizing it with learned potentials"}, "values": {"r²SCAN_gap_without_the_coupling_eV": 0.16, "r²SCAN_gap_with_the_coupling_eV": 0.09, "valence_top_at": "near k = (0, 0.25, 0)", "conduction_bottom_at": "zone-boundary point k = (0.5, 0, 0)", "valence_spin_splitting_meV": 0, "valence_spin_splitting_coefficient_α_eV_Å": 0, "conduction_spin_splitting_meV": 0, "conduction_spin_splitting_coefficient_α_eV_Å": 0}, "ground_state": {"method": "r²SCAN", "program": "dft", "energy_above_hull_meV_per_atom": 67, "magnetic_order": "none"}, "notes_on_the_results": {"notes": ["In so narrow a gap the coupling may have inverted the bands, which this calculation doesn't check.", "Without the coupling, neither edge is a threefold level that lies clear of the other bands, so no split-off energy is given.", "The remaining notes are on the crystal's structure and ground state.", "In r²SCAN, a gap as narrow as this crystal's is often half the real one, or less."]}, "run_times": {"this_property": ["r²SCAN+SOC single point with band energies (24 atoms, 32 k-points, with a search for the band edges over many further k-points): 39 s on 16 vCPUs (Intel Xeon)."]}}